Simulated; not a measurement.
{"series": "Guests making the same hops into vacancies of amorphous Zr₆₁Ni₃₉, in which only the guest changes", "guest": "Cu", "host": "amorphous Zr₆₁Ni₃₉", "what": "One Cu atom on a site of Ni or Zr, hopping into a vacancy of that site's element beside it. A real glass needn't diffuse by vacancies, which can close up, above all when it's warm.", "method": "Plane-wave PAW DFT in our DFT code, in neutral cells at the host's own lattice, with a Gaussian smearing of 0.1 eV and no vibrational terms. r²SCAN relaxed the atoms to about 0.025 eV/Å, and ran climbing-image elastic bands to 0.06, at the one k-point (¼, ¼, ¼) and without the program's default test that a top has only one unstable direction. Its energies are single points with a search for lower electronic states, on a shifted 2×2×2 mesh, with a smooth cutoff centred on 510 eV, and are extrapolated to no smearing. PBEsol and RPBE have the same structures, scaled to the host's volume in that functional, with no relaxation or search of their own, so a very low barrier can come out negative. They start from r²SCAN's state, or for a foreign guest from V to Ni afresh, with a moment on it.", "search": "The learned potential PET-MAD-S 1.6 tried 24 random vacancies, each with up to three of its nearest like atoms. 14 stayed open at both ends of a hop with a barrier, and each took its easiest such hop. r²SCAN ran 12 of them for the host's own atom, and these are among those that it confirmed. So they aren't a fair sample of all its sites, and probably favour that atom over a guest. A guest starts from that atom's band. The potential also relaxed three bowed paths for it, and r²SCAN ran the lowest that went another way, if that was about as low. Other neighbours' hops, and the vacancy's way back round the guest, weren't tried.", "definitions": "The substitution energy is that of exchanging a host atom for the guest, with both elements as reservoirs. It and the binding count from any lower state to which the host relaxed once its atom was put back (host_settled_by_eV). A vacancy's formation energy is against its own element too. The binding is positive where the guest makes the vacancy cheaper to form. The barrier is the path's top over its start. The activation over the host's own atom is the guest's barrier, less that atom's on the same hop and less the binding. An element's reference is its crystal, relaxed in each functional: face-centred cubic Cu; face-centred cubic Ni (μB an atom: 0.7 in r²SCAN, 0.6 in PBEsol, 0.7 in RPBE); hexagonal close-packed Zr. A rate is (kT/h) exp(−barrier/kT), with that prefactor assumed, for a guest that is already at the start. It ignores the hop back, and so is no rate of diffusion. Neighbours lie within 0.45 Å of the sum of the two covalent radii. Charges and volumes are Bader's, and are null where the program warned of unstable basins at or beside the guest, and for Be, whose charges proved erratic. Moments are Hirshfeld's, and in a host that is otherwise no magnet a small one on the cell alone may be an artefact. atoms_near lists those within 3.6 Å of the guest, by their x, y and z from it in Å. band is at the one k-point, and gives each image's distance of the guest from its start in Å, and its energy in eV. Of the other bands, an unfinished one was usually stopped as too high, so its top is no saddle, and one to no well ends under 0.05 eV below its top. band's_warnings are the program's own codes. estimated_change_at_a_relaxed_volume_eV comes from the pressures and the bulk modulus, and isn't included in any value.", "lab_check": "This missed its check. In 14 cases in glasses of metals alone, changes between guests in the main method's mean activation over the host's own atom were set against those in measured activation energies of diffusion (Hahn et al., 1987; Dörner and Mehrer, 1991; Sharma et al., 1994; Faupel et al., 2003). They were off by a mean of 0.28 eV, or 99% of their measured size, and 3 of the 6 over 0.3 eV had the right sign. No barrier, binding, substitution energy or vacancy's energy was checked by itself.", "known_errors": "Sites differ, and one guest's barriers in one host scatter by a median 60% of their mean. A missed path leaves a barrier too high. Twice as many bowed paths from another seed moved 48 barriers by a mean of 0.000 eV (0.0% of their mean size). Going from the one k-point to the mesh moved 1309 barriers of voids and vacancies by a mean of 0.05 eV (5% of their mean size), and a 3×3×3 mesh then moved 16 voids' barriers by a mean of 0.02 eV (1% of their mean size). VASP's r²SCAN, on the same structures, differed from 23 barriers by a mean of 0.005 eV (0.5% of their mean size). The test of a top's order left 13 voids' barriers unchanged, 12 of them in metallic glasses. Three more, in trial cells of nitrides, gave no comparison, as the repeat found a lower start. No larger cell was tried.", "the_host": {"cells": "3 periodic cells with no surface, chosen from four or five for a low energy and no strong Bragg peak, though so small a cell can be partly ordered or demixed. Learned potentials quenched them from the melt (NEP89, under 1 GPa, at about 1 and 2 K/ps). The learned PET-MAD-S 1.6 annealed each briefly and kept whichever of 530 or more local disturbances, swaps of unlike atoms among them, lowered it, and r²SCAN relaxed it to about zero stress. Such a glass can still settle further, and a deposited film can be more porous, less pure or crystalline.", "atoms_in_a_cell": {"Ni": 39, "Zr": 61}, "in_r²SCAN_without_spin": {"density_g_cm3": 7.21, "one_cell's_rough_bulk_modulus_GPa": 120, "states_at_the_Fermi_level_per_eV_and_atom": 0.94}}, "over_the_hops": {"on_Ni_sites": {"substitution_energy_eV": {"count": 2, "mean": {"r²SCAN": 0.44, "PBEsol": 0.5, "RPBE": 0.49}, "r²SCAN's_range": [0.41, 0.47], "r²SCAN's_standard_error": 0.03, "methods'_agreement_beyond_0.05_eV": {"on_each_member's_sign": {"agree": 2, "disagree": 0}, "on_each_pair's_order": {"agree": 0, "disagree": 0, "too_close_to_tell": 1}}}, "binding_to_the_vacancy_eV": {"count": 2, "mean": {"r²SCAN": -0.1, "PBEsol": -0.09, "RPBE": -0.08}, "r²SCAN's_range": [-0.11, -0.09], "r²SCAN's_standard_error": 0.01, "methods'_agreement_beyond_0.05_eV": {"on_each_member's_sign": {"agree": 2, "disagree": 0}, "on_each_pair's_order": {"agree": 0, "disagree": 0, "too_close_to_tell": 1}}}, "barrier_eV": {"count": 2, "mean": {"r²SCAN": 0.15, "PBEsol": 0.16, "RPBE": 0.08}, "r²SCAN's_range": [0.07, 0.23], "r²SCAN's_standard_error": 0.08, "methods'_agreement_beyond_0.05_eV": {"on_each_member's_sign": {"agree": 2, "disagree": 0}, "on_each_pair's_order": {"agree": 0, "disagree": 0, "too_close_to_tell": 1}}}, "activation_over_the_host's_own_atom_eV": {"count": 2, "mean": {"r²SCAN": -0.04, "PBEsol": -0.01, "RPBE": -0.03}, "r²SCAN's_range": [-0.06, -0.01], "r²SCAN's_standard_error": 0.02, "methods'_agreement_beyond_0.05_eV": {"on_each_member's_sign": {"agree": 1, "disagree": 0, "too_close_to_tell": 1}, "on_each_pair's_order": {"agree": 0, "disagree": 0, "too_close_to_tell": 1}}}}, "on_Zr_sites": {"substitution_energy_eV": {"count": 2, "mean": {"r²SCAN": 0.7, "PBEsol": 0.76, "RPBE": 0.65}, "r²SCAN's_range": [0.51, 0.89], "methods'_agreement_beyond_0.05_eV": {"on_each_member's_sign": {"agree": 2, "disagree": 0}, "on_each_pair's_order": {"agree": 1, "disagree": 0}}}, "binding_to_the_vacancy_eV": null, "barrier_eV": {"count": 1, "mean": {"r²SCAN": 0.87, "PBEsol": 0.92, "RPBE": 0.76}, "methods'_agreement_beyond_0.05_eV": {"on_each_member's_sign": {"agree": 1, "disagree": 0}}}, "activation_over_the_host's_own_atom_eV": null}}, "hops": [{"hop": 1, "cell": 1, "between_sites_of": "Zr", "no_barrier": "Beside this guest, a host atom (Zr) moved into the vacancy, so the guest doesn't make this hop.", "no_binding": "The vacancy didn't stay open beside this guest.", "substitution_energy_eV": {"r²SCAN": 0.51, "PBEsol": 0.49, "RPBE": 0.47}, "barrier_of_the_host's_own_atom_eV": {"r²SCAN": 0.14, "RPBE": 0.21}, "vacancy's_formation_energy_with_no_guest_eV": {"r²SCAN": 3.42, "PBEsol": 3.39, "RPBE": 3.04}, "in_r²SCAN": {"with_no_vacancy": {"distance_from_the_site_Å": 0.3, "neighbours": {"Ni": {"count": 3, "shortest_Å": 2.53, "mean_Å": 2.58}, "Zr": {"count": 9, "shortest_Å": 2.95, "mean_Å": 3.08}}, "charge_e": null, "moment_μB": 0.0}, "at_the_start": {"neighbours": {"Ni": {"count": 3, "shortest_Å": 2.54, "mean_Å": 2.57}, "Zr": {"count": 8, "shortest_Å": 2.92, "mean_Å": 3.06}}, "charge_e": -0.75, "volume_Å³": 18.7, "moment_μB": 0.0}}}, {"hop": 2, "cell": 1, "between_sites_of": "Ni", "barrier_eV": {"r²SCAN": 0.07, "PBEsol": 0.17, "RPBE": 0.06}, "end_over_start_eV": {"r²SCAN": -0.55, "PBEsol": -0.44, "RPBE": -0.48}, "substitution_energy_eV": {"r²SCAN": 0.41, "PBEsol": 0.48, "RPBE": 0.48}, "binding_to_the_vacancy_eV": {"r²SCAN": -0.11, "PBEsol": -0.09, "RPBE": -0.09}, "activation_over_the_host's_own_atom_eV": {"r²SCAN": -0.01, "PBEsol": 0.07, "RPBE": 0.03}, "barrier_of_the_host's_own_atom_eV": {"PBEsol": 0.18, "RPBE": 0.12}, "vacancy's_formation_energy_with_no_guest_eV": {"r²SCAN": 1.57, "PBEsol": 1.57, "RPBE": 1.56}, "log10_of_the_hop's_rate_per_s": {"100 °C": {"r²SCAN": 11.9, "PBEsol": 10.6, "RPBE": 12.1, "spread": 1.5}, "400 °C": {"r²SCAN": 12.6, "PBEsol": 11.9, "RPBE": 12.7, "spread": 0.8}}, "in_r²SCAN": {"with_no_vacancy": {"distance_from_the_site_Å": 0.1, "neighbours": {"Ni": {"count": 3, "shortest_Å": 2.44, "mean_Å": 2.48}, "Zr": {"count": 8, "shortest_Å": 2.67, "mean_Å": 2.97}}, "charge_e": -0.97, "volume_Å³": 17.2, "moment_μB": 0.0}, "at_the_start": {"neighbours": {"Ni": {"count": 2, "shortest_Å": 2.35, "mean_Å": 2.42}, "Zr": {"count": 8, "shortest_Å": 2.64, "mean_Å": 2.89}}, "charge_e": -1.26, "volume_Å³": 18.6, "moment_μB": 0.0, "atoms_near": "Ni -0.26 1.61 -1.68; Ni -1.20 0.31 2.16; Zr -2.37 -1.11 0.40; Zr 1.78 -1.21 1.54; Zr 0.08 2.40 1.19; Zr 1.70 -0.25 -2.15; Zr 0.10 -2.73 -0.50; Zr -1.50 -0.49 -2.52; Zr -2.59 1.93 -0.36; Zr 3.02 1.61 0.24"}, "at_the_top": {"neighbours": {"Ni": {"count": 1, "shortest_Å": 2.47, "mean_Å": 2.47}, "Zr": {"count": 8, "shortest_Å": 2.57, "mean_Å": 2.91}}, "charge_e": null, "moment_μB": 0.0, "atoms_near": "Ni -2.07 0.55 1.24; Zr 1.76 -1.87 0.11; Zr -0.87 2.49 -0.04; Zr -2.56 -0.69 -0.83; Zr 2.17 1.65 -0.83; Zr -1.03 -1.83 2.02; Ni -1.14 1.35 -2.51; Zr 0.78 -0.34 -3.03; Zr -0.52 -2.77 -1.47; Zr -0.18 1.02 3.05"}, "moving_most_across_the_top": "the guest", "at_the_end": {"neighbours": {"Ni": {"count": 2, "shortest_Å": 2.41, "mean_Å": 2.57}, "Zr": {"count": 8, "shortest_Å": 2.61, "mean_Å": 2.88}}, "charge_e": -1.25, "volume_Å³": 19.2, "moment_μB": 0.0}, "jump_Å": 2.67, "neighbours_left_behind": 5, "other_atoms_that_moved_over_1_Å": ["Zr 1.1"], "band": [[0.0, 0.0], [0.2, 0.05], [0.6, 0.14], [0.9, 0.18], [1.4], [1.7, 0.15], [2.2, -0.15], [2.5, -0.41], [2.7, -0.46]], "moved_with_spin": false, "rise_in_the_cell's_pressure_from_start_to_top_GPa": 0.13, "estimated_change_at_a_relaxed_volume_eV": {"barrier": 0.0}}}, {"hop": 3, "cell": 2, "between_sites_of": "Ni", "barrier_eV": {"r²SCAN": 0.23, "PBEsol": 0.15, "RPBE": 0.1}, "end_over_start_eV": {"r²SCAN": -0.01, "PBEsol": -0.01, "RPBE": -0.06}, "substitution_energy_eV": {"r²SCAN": 0.47, "PBEsol": 0.52, "RPBE": 0.51}, "binding_to_the_vacancy_eV": {"r²SCAN": -0.09, "PBEsol": -0.08, "RPBE": -0.07}, "activation_over_the_host's_own_atom_eV": {"r²SCAN": -0.06, "PBEsol": -0.1, "RPBE": -0.1}, "barrier_of_the_host's_own_atom_eV": {"r²SCAN": 0.38, "PBEsol": 0.34, "RPBE": 0.27}, "vacancy's_formation_energy_with_no_guest_eV": {"r²SCAN": 1.36, "PBEsol": 1.5, "RPBE": 1.47}, "log10_of_the_hop's_rate_per_s": {"100 °C": {"r²SCAN": 9.8, "PBEsol": 10.8, "RPBE": 11.5, "spread": 1.7}, "400 °C": {"r²SCAN": 11.5, "PBEsol": 12.0, "RPBE": 12.4, "spread": 0.9}}, "in_r²SCAN": {"with_no_vacancy": {"distance_from_the_site_Å": 0.1, "neighbours": {"Ni": {"count": 2, "shortest_Å": 2.56, "mean_Å": 2.74}, "Zr": {"count": 8, "shortest_Å": 2.68, "mean_Å": 2.87}}, "charge_e": -1.2, "volume_Å³": 18.8, "moment_μB": 0.0}, "at_the_start": {"neighbours": {"Ni": {"count": 2, "shortest_Å": 2.73, "mean_Å": 2.76}, "Zr": {"count": 7, "shortest_Å": 2.59, "mean_Å": 2.77}}, "charge_e": -1.46, "volume_Å³": 20.6, "moment_μB": 0.0, "atoms_near": "Zr -1.49 1.89 -0.97; Zr 2.25 0.70 1.25; Zr 0.71 -2.30 1.22; Ni 1.02 2.44 -0.66; Ni -0.14 2.24 1.64; Zr 1.62 0.46 -2.24; Zr -1.10 -1.10 -2.34; Zr -2.69 -0.70 0.60; Zr -0.85 0.13 2.89; Zr 1.83 -2.50 -1.70"}, "at_the_top": {"neighbours": {"Zr": {"count": 9, "shortest_Å": 2.58, "mean_Å": 3.05}}, "charge_e": null, "moment_μB": 0.0, "atoms_near": "Zr 1.78 -1.10 1.51; Zr -0.63 0.21 -2.54; Zr -2.48 0.66 0.68; Zr -0.69 2.85 -0.64; Zr -0.29 1.44 2.76; Zr 2.35 -1.18 -1.72; Ni -1.72 -1.05 2.47; Zr 2.52 1.96 1.08; Zr -0.70 -3.12 1.34; Zr 2.03 1.77 -2.23; Zr -0.24 -2.89 -2.10"}, "moving_most_across_the_top": "the guest", "at_the_end": {"neighbours": {"Ni": {"count": 1, "shortest_Å": 2.81, "mean_Å": 2.81}, "Zr": {"count": 8, "shortest_Å": 2.65, "mean_Å": 2.92}}, "charge_e": null, "moment_μB": 0.0}, "jump_Å": 2.68, "neighbours_left_behind": 6, "other_atoms_that_moved_over_1_Å": [], "band": [[0.0, 0.0], [0.3, 0.04], [0.6, 0.09], [1.0], [1.5, 0.3], [2.4, 0.09], [2.6, 0.02], [2.7, -0.03]], "moved_with_spin": false, "rise_in_the_cell's_pressure_from_start_to_top_GPa": -0.14, "estimated_change_at_a_relaxed_volume_eV": {"barrier": 0.0}}}, {"hop": 4, "cell": 3, "between_sites_of": "Zr", "no_binding": "Beside the vacancy the guest led to an arrangement that is lower for the host's own atom too, and that gain would count as binding.", "doubts": ["Some of these results are doubtful; see the notes after them."], "barrier_eV": {"r²SCAN": 0.87, "PBEsol": 0.92, "RPBE": 0.76}, "end_over_start_eV": {"r²SCAN": 0.57, "PBEsol": 0.6, "RPBE": 0.48}, "substitution_energy_eV": {"r²SCAN": 0.89, "PBEsol": 1.04, "RPBE": 0.84}, "barrier_of_the_host's_own_atom_eV": {"r²SCAN": 0.6, "PBEsol": 0.61, "RPBE": 0.62}, "log10_of_the_hop's_rate_per_s": {"100 °C": {"r²SCAN": 1.2, "PBEsol": 0.5, "RPBE": 2.7, "spread": 2.2}, "400 °C": {"r²SCAN": 6.6, "PBEsol": 6.3, "RPBE": 7.5, "spread": 1.2}}, "in_r²SCAN": {"with_no_vacancy": {"distance_from_the_site_Å": 0.2, "neighbours": {"Ni": {"count": 5, "mean_Å": 2.59}, "Zr": {"count": 7, "shortest_Å": 2.96, "mean_Å": 3.11}}, "charge_e": -0.48, "volume_Å³": 16.3, "moment_μB": 0.0}, "at_the_start": {"neighbours": {"Ni": {"count": 5, "shortest_Å": 2.43, "mean_Å": 2.48}, "Zr": {"count": 7, "shortest_Å": 2.93, "mean_Å": 3.16}}, "charge_e": -0.44, "volume_Å³": 15.8, "moment_μB": 0.0}, "at_the_top": {"neighbours": {"Ni": {"count": 3, "shortest_Å": 2.33, "mean_Å": 2.39}, "Zr": {"count": 6, "shortest_Å": 2.69, "mean_Å": 3.01}}, "charge_e": -0.55, "volume_Å³": 17.5, "moment_μB": 0.0, "atoms_near": "Ni -0.47 1.12 -1.99; Ni 1.88 -0.53 1.39; Ni -2.11 -1.04 0.64; Zr -0.44 -0.36 2.63; Zr 2.31 0.60 -1.28; Zr -2.61 1.26 -0.48; Zr 0.69 -2.83 0.84; Zr -0.06 3.27 -0.62; Zr 2.35 1.95 1.45; Ni 0.93 -0.31 -3.42; Ni -0.40 2.73 2.28"}, "moving_most_across_the_top": "the guest", "at_the_end": {"neighbours": {"Ni": {"count": 5, "shortest_Å": 2.45, "mean_Å": 2.59}, "Zr": {"count": 5, "shortest_Å": 2.69, "mean_Å": 2.83}}, "charge_e": -0.64, "volume_Å³": 16.2, "moment_μB": 0.0}, "jump_Å": 3.25, "neighbours_left_behind": 9, "other_atoms_that_moved_over_1_Å": [], "band": [[0.0, 0.0], [0.1, 0.03], [0.6, 0.21], [1.2, 0.46], [1.6, 0.65], [2.3, 0.86], [2.9, 0.65], [3.2, 0.55]], "other_bands'_tops_eV": ["0.86"], "moved_with_spin": false, "rise_in_the_cell's_pressure_from_start_to_top_GPa": 0.36, "estimated_change_at_a_relaxed_volume_eV": {"barrier": 0.05}}, "notes_on_the_results": {"doubts": ["At the start, a host atom lies over 1 Å from its place in the hop of the host's own atom.", "At the end, a host atom lies over 1 Å from its place in the hop of the host's own atom."]}}], "run_times": ["r²SCAN relaxations and elastic bands in our DFT code, for a hop into a vacancy, 8 runs (99 atoms): 30 to 212 s each on one H200.", "searches for lower electronic states, and single points in r²SCAN, PBEsol and RPBE, in our DFT code, 13 runs (99 to 100 atoms): 46 to 157 s each on one H200.", "a search for paths on the learned potential PET-MAD-S 1.6, 4 runs (99 atoms): 184 to 621 s each on 4 vCPUs (AMD EPYC).", "r²SCAN relaxations in our DFT code, of a guest on the host's site, 4 runs (100 atoms): 12 to 22 s each on one H200.", "r²SCAN relaxation of an element's crystal in our DFT code, 3 runs (1 to 2 atoms): 7 to 12 s each on 8 vCPUs (AMD EPYC).", "PBEsol relaxation of an element's crystal in our DFT code, 3 runs (1 to 2 atoms): 7 to 8 s each on 8 vCPUs (AMD EPYC).", "RPBE relaxation of an element's crystal in our DFT code, 3 runs (1 to 2 atoms): 8 to 9 s each on 8 vCPUs (AMD EPYC).", "searches for lower electronic states, and single points in r²SCAN, PBEsol and RPBE, in our DFT code, 2 runs (100 atoms): 48 to 51 s each on one H100."]}